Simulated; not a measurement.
{"formula": "AgCrSnS3", "space_group": "Cmcm", "property": "altermagnetism and spin splitting", "method": {"name": "r²SCAN", "program": "dft", "known_error": "Its classing of a given order agreed with a second analysis for all 137 antiferromagnets in our tests, and r²SCAN overstated the largest splitting by 40% in the one metal that we set against photoemission (Yang et al., arXiv:2405.12575)."}, "notes": ["These values belong to the calculated collinear order, which may well not be the real one, and another order would have others.", "The remaining notes are on the crystal's structure and ground state.", "r²SCAN can choose the wrong magnetic order, or give one to a crystal that really has none."], "caution": "Some of these results are doubtful; see the notes after them.", "structure": {"cell": {"a": 3.58, "b": 14.704, "c": 9.624}, "sites": [["Ag", "4c", 0, 0.3169, 0.25], ["Cr", "4a", 0, 0, 0], ["Sn", "4c", 0, 0.6626, 0.25], ["S", "4c", 0, 0.0376, 0.25], ["S", "8f", 0, 0.3903, 0.0219]], "relaxed_in": "r²SCAN", "starting_structure": "a calculated one from the Open Quantum Materials Database"}, "values": {"is_altermagnet": true, "largest_spin_moment_within_a_sphere_μB": 2.75, "wave_type": "d", "mean_splitting_in_the_top_1_eV_of_filled_states_eV": 0.037, "mean_splitting_in_the_bottom_1_eV_of_empty_states_eV": 0.037, "largest_splitting_in_those_filled_states_eV": 0.189, "is_clearly_below_other_sorts_of_order": false, "best_other_order_less_best_altermagnet_meV_per_magnetic_atom": -0.1}, "ground_state": {"method": "r²SCAN", "program": "dft", "energy_above_hull_meV_per_atom": 54, "magnetic_order": "antiferromagnetic"}, "notes_on_the_results": {"notes": ["In the calculated order, spins are parallel out to 3.58 Å, and opposed in all of the Cr–Cr pairs at 4.81 Å and in all at 6.00 Å. The real crystal's pattern can be another.", "It is an altermagnet, of d-wave type. No translation or inversion takes one spin's atoms to the other's, but a twofold rotation does. So the two spins' bands are split, with a sign that changes across two surfaces through Γ. Of the orders that were searched, the best that isn't an altermagnet lies within 1 meV per Cr of it, which is too close to rank. That compares the best order of each sort on the structure and k-points of the search's rougher runs, and so leaves out what each gains by relaxing. The two oppose about the same shares of the near pairs of spins, so a list of orders by those shares may show them as one. An order that alternates from cell to cell is no altermagnet. For each of the 5 distinct ways to double the cell, the one that is most like this order was also run, with no atom moved from this order's own relaxed structure. The lowest of those, which alternates across the (010) planes, lies within 1 meV per Cr of it, which is too close to rank. The energy that is given for the best other order counts the lowest of the doubled cells too.", "The splittings leave out spin–orbit coupling, and are between each band and the same band of the other spin at its k-point. A mean splitting is over a mesh of 251 k-points that is skewed to keep off the planes where symmetry allows no splitting. The largest splitting found in the top 1 eV of the filled states is 0.19 eV, between −0.62 and −0.43 eV from the valence top, at a point near k = (0.43, 0.5, 0.17). Bands are paired in order of energy, which understates a splitting where they cross. Here k is in the reciprocal axes of the conventional cell.", "The remaining notes are on the crystal's structure and ground state.", "In rougher runs, whose k-points may differ, another magnetic order lies only 3.5 meV per Cr above the one that is given, and has a gap in r²SCAN that is about 0.4 eV narrower.", "Without a U, the gap in r²SCAN of a compound with moments on an open d shell can be several times too narrow."]}, "run_times": {"this_property": ["r²SCAN single point with band energies (12 atoms, 192 k-points, bands at 125 k-points, spin-polarised): 26 s on 16 vCPUs (AMD EPYC).", "r²SCAN single point (12 atoms, 80 k-points, spin-polarised): 20 s on 4 vCPUs (AMD EPYC).", "r²SCAN single point, 5 runs (24 atoms, 40 k-points, spin-polarised): 16 to 20 s each on 16 vCPUs (AMD EPYC), summing to 90 s.", "Together these used 32 vCPU-minutes."]}}